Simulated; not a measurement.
{"formula": "KIn3Cr2O8(OH)6", "space_group": "R-3m", "property": "lattice thermal conductivity", "of": {"temperature_K": 600}, "method": {"name": "the phonons' Boltzmann equation with three-phonon, four-phonon and isotope scattering, and wave-like tunnelling between branches, on forces from r²SCAN", "program": "The DFT code, phono3py 4.13 and FourPhonon 1.3, with our own scripts for the force constants", "known_error": "In our tests near 300 K, some in PBEsol, crystals that were too anharmonic for this method or had imaginary modes came out at 0.3 to 4 times the measured value."}, "notes": ["The crystal is taken as perfectly ordered, and any mixing of its elements on one kind of site, as in a solid solution, would usually lower the conductivity, and greatly if their masses differ widely.", "An element's sites are numbered in the order in which the structure lists them.", "Wavevectors q are in the reciprocal axes of the conventional cell.", "The remaining notes are on the crystal's structure and ground state.", "In a chromate or an alkali metal's vanadate, the gap in r²SCAN can be too wide, as four were by 15 to 23% in our tests."], "caution": "Some of these results are doubtful; see the notes after them.", "structure": {"cell": {"a": 7.824, "c": 17.673}, "sites": [["K", "3a", 0, 0, 0], ["In", "9d", 0.5, 0, 0.5], ["Cr", "6c", 0, 0, 0.3169], ["O", "6c", 0, 0, 0.4087], ["O", "18h", 0.1139, 0.8861, 0.7157], ["O", "18h", 0.127, 0.873, 0.1327], ["H", "18h", 0.1385, 0.8615, 0.5519]], "relaxed_in": "r²SCAN", "starting_structure": "a calculated one from the Materials Cloud three-dimensional crystals database, as copied in the data set Massive Atomic Diversity"}, "values": {"conductivity_W_per_m_K": null}, "ground_state": {"method": "r²SCAN", "program": "dft", "energy_above_hull_meV_per_atom": 0, "magnetic_order": "none"}, "notes_on_the_results": {"notes": ["The conductivity isn't settled, since the calculation gives its phonons a mean width of 24.3% of their frequencies, counting none as over 100%, which is too wide for the method, whose limit is 8%. That width may be the method's error, since the crystal has stiff bonds, with phonons up to 3617 cm⁻¹, and where such bonds swing, as in a molecular ion, this method can overstate four-phonon scattering. Without four-phonon scattering, whose calculated rates are unsure once they are so high, the mean width would be 6.1%. The fitted force constants give no imaginary phonon.", "The solution itself came to 1.21 W/(m K), as a mean over directions. That and the figures below may be far off, and count as no values. In our tests, crystals that were too anharmonic mostly came out at 0.4 to 0.9 times their measured conductivities, but CuI at 4 times. The force constants were fitted to the forces in 54 randomly displaced supercells, with Born charges found by perturbation theory with r²SCAN.", "By direction, the solution came to 1.39 W/(m K) in the plane of a and b, and 0.85 along c.", "The heat capacity is 2.84 MJ/(m³ K). In displacements as large as classical thermal motion's, the cubic forces are 26% of the harmonic ones. The strongest bonds set that figure, which says little of a loosely held atom. Over all the modes, most of which carry little heat, the phonons' widths are on average 24.3% of their frequencies, and would be 6.1% without four-phonon scattering. Four-phonon collisions make 41% of the scattering of those that carry the heat.", "Half of the heat is carried by phonons below 42 cm⁻¹, and nine tenths below 242, in a spectrum that reaches 3617 and whose widest gap runs from 1052 to 3584. Half is carried by free paths of over 4.3 nm, in modes that hold 0.51% of the heat capacity. Half is carried by phonons that are faster than 2.2 km/s, and half by those that live longer than 2.3 ps. These medians follow whichever modes still carry the heat, so more scattering can raise them.", "By frequency, in steps of 50 cm⁻¹ from zero, the shares of the heat are 61, 22, 4, 2, 1, 0, 1, 1 and 2%, with 5% above 450. By branch, counted from the lowest at each wavevector, the first 6 carry 27, 28, 19, 3, 3 and 2%, and the other 72 together 19%.", "These are the 8 modes with the largest shares of the heat on this mesh of 225 wavevectors, each with its number of equivalent wavevectors, its frequency, speed and lifetime, and their joint share: branch 2 at q = (1/5, 0, 0), ×6, 28 cm⁻¹, 2.3 km/s, 12 ps, 12.0%; branch 1 at q = (1/5, 0, 0), ×6, 24 cm⁻¹, 2.4 km/s, 6.0 ps, 6.7%; branch 3 at q = (0, 0, 1/3), ×2, 24 cm⁻¹, 3.6 km/s, 11 ps, 5.4%; branch 1 at q = (1/5, 0, 1/3), ×6, 29 cm⁻¹, 2.3 km/s, 6.2 ps, 4.9%; branch 3 at q = (1/5, 0, 0), ×6, 49 cm⁻¹, 4.5 km/s, 0.96 ps, 3.8%; branch 1 at q = (0, 1/5, 1/3), ×6, 28 cm⁻¹, 2.2 km/s, 5.3 ps, 3.8%; branch 2 at q = (0, 1/5, 1/3), ×6, 31 cm⁻¹, 2.1 km/s, 5.3 ps, 3.7%; branch 2 at q = (0, 0, 1/3), ×2, 15 cm⁻¹, 2.4 km/s, 12 ps, 2.7%. The modes nearest Γ also stand for the longer waves that the mesh misses, so their shares, and those of the lowest frequencies, depend on the mesh. The four-phonon rates are sampled at random, so the lifetime and share of a mode that is scattered mostly that way can be far off.", "It would be 42% higher without four-phonon scattering, the same with one isotope of each element, and the same by relaxation times. Tunnelling between modes gives 69% of it, or 0.83 W/(m K), which is left out of the shares of the heat above. Our own correction for the longest sound waves, which phono3py's mesh samples poorly, gives 6% of the conductivity. In grains of 100 nm, whose walls scatter every phonon, it is 1.17 W/(m K), or 97% as much. That includes 0.83 W/(m K) of tunnelling, which was calculated again with the walls' scattering added to the modes' widths. Of the heat in those grains, tunnelling aside, half is carried below 48 cm⁻¹ and nine tenths below 330, and the lowest three branches carry 70%. With tunnelling, the conductivity within such a grain is 1.35 W/(m K) along a, 1.35 along b and 0.80 along c. Tunnelling isn't calculated again for the mean values without four-phonon scattering and with one isotope of each element, but is held at 0.83 W/(m K).", "By the fitted force constants, the lowest optical mode at Γ is 67 cm⁻¹, with 50% of its kinetic energy on K, 32% on In and 13% on O; and the lowest mode of the waves that double the cell, at q = (1/2, 0, 1/2), is 41 cm⁻¹, moving the atoms mostly perpendicular to c, with 48% of its kinetic energy on In, 30% on O (15% on O2 and 15% on O3) and 19% on K. A mode can be low because its atoms are heavy, so these shares needn't show which atom is held most loosely.", "At 600 K its phonons are strongly damped. Heat then also shifts their frequencies, which is left out, and can change the value by a third or more. The widths and the four-phonon share may be too high, and the conductivity too low, since the crystal has stiff bonds, with phonons up to 3617 cm⁻¹, and where such bonds swing, as in a molecular ion, this method can overstate four-phonon scattering. Hydrogen's zero-point motion is large, and its effect on the force constants is left out. In our test, r²SCAN gave LiH 1.5 times its measured conductivity, and NaH 3 times a pressed pellet's.", "A separate calculation of its harmonic spectrum, by frozen waves, found no imaginary mode at its own wavevectors."]}, "run_times": {"this_property": ["Drawing of randomly displaced supercells: 2 s on 4 vCPUs (AMD EPYC).", "r²SCAN single point, 58 runs: from 6 s (130 atoms, 2 k-points) to 21 s (130 atoms, 4 k-points) on 16 vCPUs (AMD EPYC), summing to 11 min.", "r²SCAN DFPT permittivity and Born charges with their ground state (26 atoms, 4×4×4 k-mesh, further k-points of its own for the field's response): 14 s on 16 vCPUs (AMD EPYC).", "phono3py and FourPhonon, phonon Boltzmann transport with three-phonon scattering and randomly sampled four-phonon processes, after a fit of force constants to given forces (26 atoms, 225 three-phonon q-points): 5.7 min on 16 vCPUs (AMD EPYC).", "Together these used 4.5 vCPU-hours."]}}